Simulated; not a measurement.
{"formula": "SrCuO2", "space_group": "Cmcm", "property": "magnetic ground state among collinear orders", "method": {"name": "r²SCAN", "program": "dft", "known_error": "On insulators without a U in our tests, it told rightly whether a magnet has a net moment or is an antiferromagnet in 124 of 135, missed measured ordered moments by 0.4 μB on average, and gave an order to 9 of 22 that really have none."}, "notes": ["The moments are spins alone, and a site's is that within a sphere whose radius is about 0.4 of its atom's shortest bond.", "A label such as O1 counts that element's sites, in the structure's order."], "caution": "Some of these results are doubtful; see the notes after them.", "structure": {"cell": {"a": 3.591, "b": 16.222, "c": 3.913}, "sites": [["Sr", "4c", 0, 0.168, 0.25], ["Cu", "4c", 0, 0.4384, 0.25], ["O", "4c", 0, 0.321, 0.25], ["O", "4c", 0, 0.5553, 0.25]], "relaxed_in": "r²SCAN", "starting_structure": "a calculated one from the Materials Project"}, "values": {"magnetic_order": "antiferromagnetic", "kind_of_order_is_decided_in_this_method": true, "net_moment_μB_per_formula_unit": 0.0, "site_moments_μB": {"Cu": [0.5, -0.5], "O1": [0.06, -0.06], "O2": [0.06, -0.06]}, "list_of_orders": [{"order": "the ground state's order (spins opposed in half of the Cu–Cu pairs at 2.80 Å, all at 3.60 Å and all at 3.93 Å)", "energy_meV_per_magnetic_atom": -91}, {"order": "spins opposed in half of the Cu–Cu pairs at 2.80 Å, none at 3.60 Å and all at 3.93 Å", "energy_meV_per_magnetic_atom": -91}, {"order": "parallel spins (0.1 μB on Cu)", "energy_meV_per_magnetic_atom": -4.5}, {"order": "no moments", "energy_meV_per_magnetic_atom": 0}]}, "ground_state": {"method": "r²SCAN", "program": "dft", "energy_above_hull_meV_per_atom": 0}, "notes_on_the_results": {"notes": ["By their coarse meshes of k-points, the list's energies can be several meV off.", "Spins are opposed in half of the Cu–Cu pairs at 2.80 Å and in all at 3.59 Å. The spins form (111) layers 1.0 to 1.6 Å apart, two up and two down. The pairs that O bridges at over 140° are Cu–O–Cu at 3.91 Å (174°), all opposed.", "This is the lowest state found from nine collinear starts. The list's distances and energies, per Cu, are from rougher runs with fewer k-points, on the structure relaxed from parallel spins. With the two compared states relaxed and with the full k-points, this state lies 87 meV per Cu below the state without moments. In the list, the states at −4.5 and 0 are metals.", "Without a U, the gap in r²SCAN of a compound with moments on an open d shell can be several times too narrow."]}}